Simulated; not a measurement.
{"formula": "Sc2AlSi2", "space_group": "P4/mbm", "property": "surface energy and work function", "of": {"face": "(1 1 0)", "terminations": ["Sc, with 2 Al at 0.69 Å beneath it as cut", "Si, with Sc2Si2 at 1.17 Å beneath it as cut"]}, "method": {"name": "r²SCAN on a slab", "program": "dft", "known_error": "In our r²SCAN tests, work functions were 0.2 eV too low on average and up to 0.7 (37 faces of 16 crystals), and five elements' mean surface energies within 21% of measurement; compounds' are untested."}, "notes": ["The surface stress is rough: in our test on one face of a metal, it went from 0.8 to 1.9 N/m with the mesh and the thickness.", "The cut breaks 16.1 Sc–Si (2.72 to 2.84 Å), 13.4 Sc–Sc (3.28 to 3.43 Å), 10.7 Al–Si (2.60 Å) and 10.7 Sc–Al (3.15 Å) bonds per nm², for the two new faces together.", "The slab's two sides differ, so its energy and stress are their means, and any pair of numbers is in the order of the terminations.", "The slab is bare and stoichiometric. A learned potential (PET-OMat) chose its cut and starting positions, from which r²SCAN relaxed it, with its middle held. A reconstruction may have been missed, and no other thickness was tried."], "structure": {"cell": {"a": 6.585, "c": 3.998}, "sites": [["Sc", "4g", 0.1759, 0.6759, 0], ["Al", "2b", 0, 0, 0.5], ["Si", "4h", 0.374, 0.874, 0.5]], "relaxed_in": "r²SCAN", "starting_structure": "a calculated one from the Materials Project", "slab": {"atoms": 30, "thickness_A": 14.0, "surface_cell": {"a": 4.0, "b": 9.31, "gamma": 90.0}}}, "values": {"mean_surface_energy_J_per_m2": 1.46, "work_function_eV": [3.58, 4.53], "mean_tensile_surface_stress_averaged_over_directions_N_per_m": 1.7, "outer_atoms_move_out_from_slab_middle_A": [{"Sc": -0.11}, {"Si": 0.01}]}, "ground_state": {"method": "r²SCAN", "program": "dft", "energy_above_hull_meV_per_atom": 0, "magnetic_order": "none"}, "notes_on_the_results": {"notes": ["Another cut of this face gives 1.48 J/m²."]}, "run_times": {"this_property": ["The learned potential PET-OMat, first guess at the structure, which DFT may not use (10 atoms): 7 s on 4 vCPUs (AMD EPYC).", "The learned potential PET-OMat, screening and relaxations of candidate slabs, 3 runs (at most 112 atoms): from 42 s (1 face) to 3.6 min (12 faces) on 16 vCPUs, summing to 5.3 min.", "r²SCAN relaxation in a fixed cell, 5 runs (cell with vacuum): from 31 s (20 atoms, 60 k-points, 6 steps) to 54 s (30 atoms, 40 k-points, 5 steps) on 16 vCPUs (AMD EPYC), summing to 3.4 min.", "r²SCAN single point, 9 runs: from 11 s (10 atoms, 1,260 k-points) to 55 s (30 atoms, 84 k-points, cell with vacuum) on 16 vCPUs (AMD EPYC), summing to 4.5 min.", "Together these used 3.5 vCPU-hours.", "These runs were for 5 cuts of its faces together."]}}